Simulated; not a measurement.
{"molecule": "MoCp2F", "what": "How bis(cyclopentadienyl)fluoromolybdenum ionises, takes up an electron and breaks into ions, in the gas", "formula": "C10H10FMo", "ligands": {"Cp": "cyclopentadienyl"}, "about": "Each species is calculated as one molecule in vacuum, in its lowest form found. Molecules are chosen to fill series, and some have never been made.", "series": ["The ions of MoFX2, in the gas", "The ions of MoCp2X, in the gas", "The ions of MoCpₙF, in the gas", "The ions of MoCp₃₋ₙFₙ, in the gas", "The ions of MoCp2Fₙ, in the gas", "Ions by the loss of X from MoFX2, in the gas", "Ions by the loss of Cp from MoCp2X, in the gas", "Ions by the loss of Cp from MoCp2Fₙ, in the gas", "Ions by the loss of F from MoFX2, in the gas", "Ions by the loss of X from MoCp2X, in the gas", "Ions by the loss of F from MoCpₙF, in the gas", "Ions by the loss of F from MoCp₃₋ₙFₙ, in the gas"], "method": {"program": "PySCF 2.15.1, with density fitting. Our own code converges most of its orbitals, by direct minimisation, moves the atoms, and does some of its sums in a faster order.", "structures": "Relaxed in ωB97X-D3(BJ) and def2-TZVP (def2-SVP on C and H past 12 atoms), with core potentials beyond Kr, and with diffuse s and p functions for an anion. Differences of its forces gave the harmonic vibrations. Hirshfeld's charges and spins rest on spherical, spin-restricted Hartree–Fock atoms in their ground configurations, with fractional fillings.", "search": "A neutral's shapes, conformers and spins were searched with the learned potential OrbMol-v2, and then with DFT. Each ion was relaxed in its likely spins, first in def2-SVP, from the neutral's structure, from forms that the potential proposed and, with up to 8 atoms, from stretched and bent ones. It's the lowest form that any start reached, even if its bonds changed. Other isomers weren't searched for, and may lie lower.", "energies": "Differences of single points on those structures, with all electrons and scalar relativity (X2C), in x2c-TZVPPall with diffuse s, p and d functions (on H, x2c-TZVPall with a diffuse s). Each electronic state is the lowest found in ωB97X-D3(BJ), and the other methods start from it. Open shells are unrestricted, and so is a singlet where that was found to lower it. The main method is ωB97M-V, whose VV10 term is added after convergence, and B2GP-PLYP is a double hybrid. Each species has the spin that is lowest in ωB97M-V, unless all three other functionals put another lower. PBE0, and r²SCAN more so, tend to spread a hole or an extra electron too widely, which makes such ions too stable. An anion counts only if it holds its electron, in ωB97M-V and at its own structure, since the energy of one that doesn't depends on the basis.", "shared_terms": "Every method's value includes the same spin–orbit shift, from two-component X2C with Boettger's screening, in a split-valence basis, with 30% exact and 70% non-collinear Slater exchange, whose spin part is scaled where a transition metal's spin would otherwise change. In tests that scaling itself lowered a state by up to 0.14 eV (2% of an ionisation energy), and which states had it isn't recorded. The shift can also miss much of a degenerate level's lowering, which matters most in small radicals of heavy metals. Adiabatic values and thresholds are for 0 K, with the same unscaled zero-point energies. Vertical ones have none. An affinity is positive where the anion lies below the neutral.", "neutrals_whose_search_was_refined_in_PBE0-D3(BJ)_in_dft": ["Cp", "MoCp2"]}, "checks_against_measurements": ["On 24 measured vertical ionisation energies of transition metals' compounds (d⁰ and d¹⁰ halides and oxides, metallocenes and two carbonyls), ωB97M-V is off by a mean of 0.22 eV (2.3%), which passes the limit of 5% that was set beforehand, as do its trends. It had no case like this one, so this counts as unchecked.", "On 23 measured adiabatic ionisation energies of transition metals' compounds (small oxides, carbonyls, Cp compounds and three monofluorides), ωB97M-V is off by a mean of 0.22 eV (2.9%), which passes the limit of 5% that was set beforehand, as do its trends. It had no case like this one, so this counts as unchecked.", "On 36 measured adiabatic electron affinities of transition metals' compounds (mostly oxides and carbonyls, with only two halides), ωB97M-V is off by a mean of 0.20 eV (9.8%), which passes the limit of 12% that was set beforehand, as do its trends. It had no case like this one, so this counts as unchecked.", "On 14 measured vertical detachment energies (two thirds of them of metal halides' closed-shell anions), ωB97M-V is off by a mean of 0.13 eV (2.7%), but that is too few to judge. It gave no value for 1 more. Its mean signed error is -2.0%, and its largest is 0.22 eV. Its differences between related molecules are 17% off, and 5 of the 5 that are clearly not zero have the right sign. The other methods' mean errors are PBE0-D3(BJ) 11.1% on 14, r²SCAN-D4 15.0% on 14, B2GP-PLYP-D3(BJ) 5.4% on 14, CCSD(T) 1.2% on 14.", "On 16 measured thresholds of dissociative ionisation (of halomethanes, three hydrides and three carbonyls), ωB97M-V is off by a mean of 0.25 eV (2.1%), which passes the limit of 3% that was set beforehand, as do its trends. It had no case like this one, so this counts as unchecked.", "Vertical affinities and the other thresholds have no check of their own."], "check_of_the_search": "120 of these molecules, of up to 25 atoms, were drawn at random and calculated again from other starts, with twice the search. Of 63 main-group ones, 59 kept their ionisation energies and adiabatic affinity within 0.05 eV (about 0.5% of an ionisation energy), and in 1 a value changed by over 0.2 eV or only one search found the ion. Of 57 with a transition metal, 54 kept their ionisation energies and adiabatic affinity within 0.05 eV (about 0.5% of an ionisation energy), and in none a value changed by over 0.2 eV or only one search found the ion.", "check_in_a_second_code": "Psi4 1.11 repeated ωB97M-V's single points for 56 small molecules drawn at random, from its own first guess and with no search for the electronic state. Of 99 adiabatic ionisation energies and affinities, 88 agree within 0.02 eV (about 0.2% of an ionisation energy, or 1% of an affinity), and 9 differ by over 0.1 eV. In 8 of those Psi4's total energies are the higher, as they would be if it stopped in a higher state. The median difference is 0.3 meV. ", "doubts": ["Some of these results are doubtful; see the notes after them."], "ionisation": {"vertical_ionisation_energy": {"eV": {"ωB97M-V": 6.24, "PBE0-D3(BJ)": 6.19, "r²SCAN-D4": 6.13, "B2GP-PLYP-D3(BJ)": 6.19}, "agreement": "They agree on its sign, and span 0.11 eV (2% of ωB97M-V's).", "of_which_eV": {"spin–orbit": -0.01}}, "adiabatic_ionisation_energy": {"eV": {"ωB97M-V": 6.09, "PBE0-D3(BJ)": 6.08, "r²SCAN-D4": 6.08, "B2GP-PLYP-D3(BJ)": 5.93}, "agreement": "They agree on its sign, and span 0.16 eV (3% of ωB97M-V's).", "of_which_eV": {"zero-point": 0.06, "spin–orbit": 0.0}}, "the_ion's_relaxation_from_the_neutral's_structure_in_ωB97M-V_eV": -0.21, "the_orbital_that_is_emptied_in_ωB97M-V": {"percent_on": {"Mo 4d": 68, "C 2p": 22, "F 2p": 8}, "rms_radius_Å": 1.6, "note": "One of the two states is a broken-symmetry singlet, which can make this orbital too local.", "without_that_electron_it_is_a": "singlet"}}, "attachment": {"vertical_electron_affinity": {"eV": {"ωB97M-V": 0.33, "PBE0-D3(BJ)": 0.34, "r²SCAN-D4": 0.36, "B2GP-PLYP-D3(BJ)": 0.5}, "agreement": "They agree on its sign, and span 0.17 eV (52% of ωB97M-V's).", "of_which_eV": {"spin–orbit": 0.0}}, "adiabatic_electron_affinity": {"eV": {"ωB97M-V": 0.75, "PBE0-D3(BJ)": 0.76, "r²SCAN-D4": 0.78, "B2GP-PLYP-D3(BJ)": 0.96}, "agreement": "They agree on its sign, and span 0.21 eV (28% of ωB97M-V's).", "of_which_eV": {"zero-point": 0.09, "spin–orbit": 0.0}}, "anion's_vertical_detachment_energy": {"eV": {"ωB97M-V": 1.01, "PBE0-D3(BJ)": 1.03, "r²SCAN-D4": 1.04, "B2GP-PLYP-D3(BJ)": 1.21}, "agreement": "They agree on its sign, and span 0.20 eV (20% of ωB97M-V's).", "of_which_eV": {"spin–orbit": -0.01}}, "the_ion's_relaxation_from_the_neutral's_structure_in_ωB97M-V_eV": -0.32, "the_extra_electron's_orbital_in_the_relaxed_anion_in_ωB97M-V": {"percent_on": {"Mo 4d": 60, "C 2p": 32, "F 2p": 5}, "rms_radius_Å": 1.8, "without_that_electron_it_is_a": "doublet"}}, "breaking": {"a_threshold_is": "The least energy that an electron has to bring, for two parts at rest in their lowest forms. An ion can appear later than that, since no barrier or rate of breaking is calculated, and attachment happens only at the molecule's resonances, which aren't calculated either. A negative threshold means that the step gives out energy. To break a bond into neutrals or an ion pair, an electron usually has to excite the molecule first, which can take several eV more than the energy given. Only the breaks that are listed were calculated, and another, such as one within a ligand or the loss of H2 or HX, may need less.", "breaks": [{"parts": [{"species": "MoCpF", "name": "(cyclopentadienyl)fluoromolybdenum", "spins": {"MoCpF": "triplet", "MoCpF⁺": "quartet", "MoCpF⁻": "doublet"}, "in_ωB97M-V_eV": {"adiabatic ionisation energy": 6.69, "adiabatic electron affinity": 0.54}}, {"species": "Cp", "name": "cyclopentadienyl radical", "spins": {"Cp": "doublet", "Cp⁺": "triplet", "Cp⁻": "singlet"}, "in_ωB97M-V_eV": {"adiabatic ionisation energy": 8.32, "adiabatic electron affinity": 1.78}}], "thresholds": [{"bond dissociation energy at 0 K": "MoCp2F → MoCpF + Cp", "eV": {"ωB97M-V": 3.41, "PBE0-D3(BJ)": 3.28, "r²SCAN-D4": 3.27, "B2GP-PLYP-D3(BJ)": 3.58}, "agreement": "They agree on its sign, and span 0.31 eV (9% of ωB97M-V's).", "of_which_eV": {"zero-point": -0.24, "spin–orbit": 0.0}}, {"dissociative ionisation": "e⁻ + MoCp2F → MoCpF⁺ + Cp + 2 e⁻", "eV": {"ωB97M-V": 10.1, "PBE0-D3(BJ)": 9.87, "r²SCAN-D4": 9.82, "B2GP-PLYP-D3(BJ)": 10.25}, "agreement": "They agree on its sign, and span 0.43 eV (4% of ωB97M-V's).", "of_which_eV": {"zero-point": -0.19, "spin–orbit": 0.0}, "dissociation_energy_of_MoCp2F⁺_into_these_in_ωB97M-V_eV": 4.01}, {"dissociative ionisation": "e⁻ + MoCp2F → MoCpF + Cp⁺ + 2 e⁻", "eV": {"ωB97M-V": 11.73, "PBE0-D3(BJ)": 11.53, "r²SCAN-D4": 11.47, "B2GP-PLYP-D3(BJ)": 11.77}, "agreement": "They agree on its sign, and span 0.30 eV (3% of ωB97M-V's).", "of_which_eV": {"zero-point": -0.16, "spin–orbit": 0.0}, "dissociation_energy_of_MoCp2F⁺_into_these_in_ωB97M-V_eV": 5.64}, {"dissociative attachment": "e⁻ + MoCp2F → MoCpF⁻ + Cp", "eV": {"ωB97M-V": 2.88, "PBE0-D3(BJ)": 2.9, "r²SCAN-D4": 2.84, "B2GP-PLYP-D3(BJ)": 2.98}, "agreement": "They agree on its sign, and span 0.14 eV (5% of ωB97M-V's).", "of_which_eV": {"zero-point": -0.29, "spin–orbit": 0.0}, "dissociation_energy_of_MoCp2F⁻_into_these_in_ωB97M-V_eV": 3.63}, {"dissociative attachment": "e⁻ + MoCp2F → MoCpF + Cp⁻", "eV": {"ωB97M-V": 1.63, "PBE0-D3(BJ)": 1.55, "r²SCAN-D4": 1.58, "B2GP-PLYP-D3(BJ)": 1.75}, "agreement": "They agree on its sign, and span 0.20 eV (12% of ωB97M-V's).", "of_which_eV": {"zero-point": -0.24, "spin–orbit": 0.0}, "dissociation_energy_of_MoCp2F⁻_into_these_in_ωB97M-V_eV": 2.38}, {"ion pair": "e⁻ + MoCp2F → MoCpF⁺ + Cp⁻ + e⁻", "eV": {"ωB97M-V": 8.32, "PBE0-D3(BJ)": 8.13, "r²SCAN-D4": 8.14, "B2GP-PLYP-D3(BJ)": 8.41}, "agreement": "They agree on its sign, and span 0.28 eV (3% of ωB97M-V's).", "of_which_eV": {"zero-point": -0.19, "spin–orbit": 0.0}}]}, {"parts": [{"species": "MoCp2", "name": "bis(cyclopentadienyl)molybdenum", "spins": {"MoCp2": "triplet", "MoCp2⁺": "quartet", "MoCp2⁻": "doublet"}, "in_ωB97M-V_eV": {"adiabatic ionisation energy": 5.86, "adiabatic electron affinity": 0.45}}, {"species": "F", "name": "fluorine atom", "spins": {"F": "doublet", "F⁺": "triplet", "F⁻": "singlet"}, "in_ωB97M-V_eV": {"adiabatic ionisation energy": 17.43, "adiabatic electron affinity": 3.34}}], "thresholds": [{"bond dissociation energy at 0 K": "MoCp2F → MoCp2 + F", "eV": {"ωB97M-V": 4.48, "PBE0-D3(BJ)": 4.35, "r²SCAN-D4": 4.62, "B2GP-PLYP-D3(BJ)": 4.52}, "agreement": "They agree on its sign, and span 0.27 eV (6% of ωB97M-V's).", "of_which_eV": {"zero-point": -0.13, "spin–orbit": 0.0}}, {"dissociative ionisation": "e⁻ + MoCp2F → MoCp2⁺ + F + 2 e⁻", "eV": {"ωB97M-V": 10.35, "PBE0-D3(BJ)": 10.15, "r²SCAN-D4": 10.46, "B2GP-PLYP-D3(BJ)": 10.42}, "agreement": "They agree on its sign, and span 0.31 eV (3% of ωB97M-V's).", "of_which_eV": {"zero-point": -0.06, "spin–orbit": 0.0}, "dissociation_energy_of_MoCp2F⁺_into_these_in_ωB97M-V_eV": 4.25}, {"dissociative ionisation": "e⁻ + MoCp2F → MoCp2 + F⁺ + 2 e⁻", "eV": {"ωB97M-V": 21.91, "PBE0-D3(BJ)": 21.78, "r²SCAN-D4": 22.14, "B2GP-PLYP-D3(BJ)": 21.89}, "agreement": "They agree on its sign, and span 0.36 eV (2% of ωB97M-V's).", "of_which_eV": {"zero-point": -0.13, "spin–orbit": 0.0}, "dissociation_energy_of_MoCp2F⁺_into_these_in_ωB97M-V_eV": 15.82}, {"dissociative attachment": "e⁻ + MoCp2F → MoCp2⁻ + F", "eV": {"ωB97M-V": 4.03, "PBE0-D3(BJ)": 3.86, "r²SCAN-D4": 4.11, "B2GP-PLYP-D3(BJ)": 3.76}, "agreement": "They agree on its sign, and span 0.35 eV (9% of ωB97M-V's).", "of_which_eV": {"zero-point": -0.23, "spin–orbit": 0.0}, "dissociation_energy_of_MoCp2F⁻_into_these_in_ωB97M-V_eV": 4.78}, {"dissociative attachment": "e⁻ + MoCp2F → MoCp2 + F⁻", "eV": {"ωB97M-V": 1.15, "PBE0-D3(BJ)": 1.13, "r²SCAN-D4": 1.33, "B2GP-PLYP-D3(BJ)": 1.16}, "agreement": "They agree on its sign, and span 0.20 eV (17% of ωB97M-V's).", "of_which_eV": {"zero-point": -0.13, "spin–orbit": 0.0}, "dissociation_energy_of_MoCp2F⁻_into_these_in_ωB97M-V_eV": 1.9}, {"ion pair": "e⁻ + MoCp2F → MoCp2⁺ + F⁻ + e⁻", "eV": {"ωB97M-V": 7.01, "PBE0-D3(BJ)": 6.93, "r²SCAN-D4": 7.17, "B2GP-PLYP-D3(BJ)": 7.07}, "agreement": "They agree on its sign, and span 0.24 eV (3% of ωB97M-V's).", "of_which_eV": {"zero-point": -0.06, "spin–orbit": 0.01}}]}], "notes": ["In ωB97M-V the lowest dissociative ionisation here is e⁻ + MoCp2F → MoCpF⁺ + Cp + 2 e⁻, at 10.10 eV. It's the lowest in the other methods too.", "In ωB97M-V the lowest dissociative attachment here is e⁻ + MoCp2F → MoCp2 + F⁻, at 1.15 eV. It's the lowest in the other methods too."]}, "structures": [{"species": "MoCp2F", "spin": "doublet", "⟨S²⟩_in_ωB97M-V": 0.76, "spins_relaxed": ["doublet", "quartet"], "starts_relaxed": {"by the learned potential": 38, "by DFT": 5}, "in_ωB97X-D3(BJ)": {"parts": [{"part": "Mo", "count": 1, "Hirshfeld_charge_e": 0.45, "Hirshfeld_spin": 0.73}, {"part": "Cp", "count": 2, "distances_Å": {"Mo–C": [2.259, 2.288, 2.298, 2.316, 2.327]}, "Hirshfeld_charge_e": -0.06, "Hirshfeld_spin": 0.09}, {"part": "F", "count": 1, "distances_Å": {"Mo–F": 1.958}, "Hirshfeld_charge_e": -0.34, "Hirshfeld_spin": 0.08}], "angles_degrees": {"Cp–Mo–Cp": [145], "Cp–Mo–F": [108]}, "zero_point_energy_eV": 4.71, "atoms_Å": "Mo 0.000 0.000 0.000; C 1.332 0.509 -1.752; C 2.173 0.394 -0.600; C 1.810 1.433 0.295; C 0.748 2.171 -0.305; C 0.438 1.619 -1.572; H 1.390 -0.114 -2.641; H 2.967 -0.335 -0.449; H 2.230 1.607 1.285; H 0.194 2.971 0.184; H -0.286 1.998 -2.289; C -1.620 -1.336 -0.938; C -1.765 -1.425 0.468; C -0.590 -1.997 1.038; C 0.316 -2.266 -0.021; C -0.318 -1.862 -1.238; H -2.368 -0.996 -1.650; H -2.600 -1.024 1.040; H -0.403 -2.149 2.100; H 1.298 -2.726 0.076; H 0.100 -1.978 -2.236; F -0.920 0.951 1.444"}}, {"species": "MoCp2F⁺", "spin": "singlet", "spins_relaxed": ["singlet", "triplet"], "electronic_energies_of_other_low_spins_over_this_one_eV": {"triplet": {"ωB97M-V": 0.16, "PBE0-D3(BJ)": 0.02, "r²SCAN-D4": 0.01, "B2GP-PLYP-D3(BJ)": 0.26}}, "starts_relaxed": {"by the learned potential": 50, "by DFT": 5}, "in_ωB97X-D3(BJ)": {"parts": [{"part": "Mo", "count": 1, "Hirshfeld_charge_e": 0.63}, {"part": "Cp", "count": 2, "distances_Å": {"Mo–C": [2.27, 2.272, 2.291, 2.32, 2.339]}, "Hirshfeld_charge_e": 0.3}, {"part": "F", "count": 1, "distances_Å": {"Mo–F": 1.864}, "Hirshfeld_charge_e": -0.23}], "angles_degrees": {"Cp–Mo–Cp": [139], "Cp–Mo–F": [110]}, "zero_point_energy_eV": 4.766, "atoms_Å": "Mo 0.000 0.000 0.000; C 2.194 0.794 -0.158; C 1.743 0.991 1.168; C 0.613 1.861 1.146; C 0.406 2.224 -0.222; C 1.354 1.530 -1.037; H 2.992 0.114 -0.463; H 2.139 0.488 2.051; H 0.080 2.250 2.013; H -0.317 2.955 -0.574; H 1.465 1.608 -2.118; C -2.046 -1.099 0.247; C -2.242 0.307 0.313; C -1.877 0.836 -0.965; C -1.389 -0.228 -1.787; C -1.525 -1.425 -1.027; H -2.183 -1.799 1.073; H -2.668 0.860 1.150; H -2.006 1.867 -1.284; H -1.069 -0.156 -2.825; H -1.195 -2.416 -1.340; F 0.755 -1.582 0.633"}}, {"species": "MoCp2F⁻", "spin": "singlet", "spins_relaxed": ["singlet", "triplet", "quintet"], "starts_relaxed": {"by the learned potential": 78, "by DFT": 6}, "in_ωB97X-D3(BJ)": {"parts": [{"part": "Mo", "count": 1, "Hirshfeld_charge_e": 0.39}, {"part": "Cp", "count": 2, "distances_Å": {"Mo–C": [2.209, 2.209, 2.303, 2.303, 2.309]}, "Hirshfeld_charge_e": -0.5}, {"part": "F", "count": 1, "distances_Å": {"Mo–F": 2.065}, "Hirshfeld_charge_e": -0.4}], "angles_degrees": {"Cp–Mo–Cp": [147], "Cp–Mo–F": [106]}, "zero_point_energy_eV": 4.616, "atoms_Å": "Mo 0.000 0.000 0.000; C 1.402 0.517 -1.627; C 2.153 0.251 -0.428; C 1.841 1.273 0.541; C 0.892 2.128 -0.086; C 0.616 1.708 -1.417; H 1.466 -0.040 -2.562; H 2.888 -0.543 -0.293; H 2.276 1.392 1.532; H 0.347 2.917 0.431; H -0.026 2.206 -2.142; C -1.616 -1.472 -0.728; C -1.636 -1.473 0.695; C -0.392 -1.907 1.231; C 0.461 -2.159 0.096; C -0.288 -1.892 -1.104; H -2.444 -1.241 -1.396; H -2.451 -1.066 1.294; H -0.149 -2.060 2.281; H 1.477 -2.553 0.145; H 0.059 -2.046 -2.126; F -1.318 1.161 1.086"}}], "notes_on_the_results": {"doubts": ["In the reference determinant of B2GP-PLYP-D3(BJ), MoCpF⁻ is a mixture of spins (⟨S²⟩ is 0.96, against 0.75 for a pure doublet), which makes B2GP-PLYP-D3(BJ) less sure.", "In ωB97M-V, MoCp2F⁺ at the neutral's structure is a mixture of spins (⟨S²⟩ is 0.28, against 0.00 for a pure singlet), and no energy is corrected for that."]}, "run_times": ["search over shapes, conformers and spins, with the learned potential OrbMol-v2, 2 runs (12 to 22 atoms): 61 to 197 s each on 4 vCPUs (Intel Xeon).", "ωB97X-D3(BJ) relaxations of a neutral species, with its vibrations, and its single points in four functionals and with spin–orbit coupling, and its ions at that structure, its Hartree–Fock orbitals and its dipole in small fields, in PySCF, 2 runs (21 to 22 atoms): 2,589 to 3,133 s each on 16 vCPUs (AMD EPYC).", "search over the ions' shapes, conformers and spins, with the learned potential OrbMol-v2, 4 runs (10 to 22 atoms): 28 to 431 s each on 4 vCPUs (AMD EPYC, Intel Xeon).", "ωB97X-D3(BJ) relaxations of a cation, with its vibrations, and its single points in four functionals and with spin–orbit coupling, in PySCF, 2 runs (21 to 22 atoms): 1,723 to 1,775 s each on 16 vCPUs (AMD EPYC).", "ωB97X-D3(BJ) relaxations of an anion, with its vibrations, and its single points in four functionals and with spin–orbit coupling, in PySCF, 2 runs (21 to 22 atoms): 2,529 to 4,355 s each on 16 vCPUs (AMD EPYC, Intel Xeon).", "ωB97X-D3(BJ) relaxations of a neutral species, with its vibrations, and its single points in four functionals and with spin–orbit coupling, and its ions at that structure, its Hartree–Fock orbitals and its dipole in small fields, in PySCF (12 atoms): 2,185 s on 8 vCPUs (Intel Xeon).", "ωB97X-D3(BJ) relaxations of a cation, with its vibrations, and its single points in four functionals and with spin–orbit coupling, in PySCF (12 atoms): 1,300 s on 8 vCPUs (AMD EPYC).", "ωB97X-D3(BJ) relaxations of an anion, with its vibrations, and its single points in four functionals and with spin–orbit coupling, in PySCF (12 atoms): 2,554 s on 8 vCPUs (AMD EPYC).", "ωB97X-D3(BJ) relaxations of a neutral species, with its vibrations, and its single points in four functionals and with spin–orbit coupling, and its ions at that structure, its Hartree–Fock orbitals and its dipole in small fields, in PySCF, 2 runs (1 to 10 atoms): 14 to 519 s each on 4 vCPUs (AMD EPYC).", "ωB97X-D3(BJ) relaxations of a cation, with its vibrations, and its single points in four functionals and with spin–orbit coupling, in PySCF, 2 runs (1 to 10 atoms): 10 to 537 s each on 4 vCPUs (AMD EPYC).", "ωB97X-D3(BJ) relaxations of an anion, with its vibrations, and its single points in four functionals and with spin–orbit coupling, in PySCF, 2 runs (1 to 10 atoms): 13 to 441 s each on 4 vCPUs (AMD EPYC).", "a repeat of two charges' ωB97M-V single points, for the orbital between them, in PySCF (22 atoms): 497 s on 16 vCPUs (Intel Xeon)."]}